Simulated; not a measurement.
{"formula": "Eu2Si2O7", "space_group": "P2_1/c", "property": "refractive index and optical absorption", "method": {"name": "r²SCAN by independent particles, moved to HSE06's gap, without excitons, local fields, phonons or spin–orbit coupling", "program": "dft", "known_error": "We have no test on magnets, and in our tests on 54 other crystals with direct gaps over 1.2 eV, it missed the refractive index measured below the gap by 3% on average."}, "notes": ["Spin–orbit coupling, which is left out, splits a partly filled f shell, and may change the gap and this spectrum markedly.", "The onsets share the error of HSE06's gap. We have no test on trivalent europium, whose empty 4f level may set the gap, and in our tests on three chalcogenides of divalent europium, whose gaps start from 4f levels, HSE06 was 1 to 1.5 eV narrower than the measured gap.", "Coordinates of k are in the reciprocal axes of the conventional cell.", "The remaining notes are on the crystal's structure and ground state.", "The measured crystal that matches it was made under high pressure, and may be only metastable at normal pressure.", "A real form can lie above another if it is made at high pressure or temperature. DFT can also misrank two forms, as r²SCAN puts rutile above anatase, and hcp Co above bcc.", "r²SCAN puts Eu's filled 4f levels too high, which narrows the gap of a compound of divalent Eu or closes it, and its volume can be 5% too small. It also binds trivalent Eu too weakly, by about 0.6 eV for each Eu atom beyond its usual error, in our test against measurement.", "Beside the open 4f shell of trivalent Ce, Eu or Yb, the gap in r²SCAN usually opens at the 4f levels, and was 4 to 8 times too narrow in our tests on five oxides.", "r²SCAN can choose the wrong magnetic order, or give one to a crystal that really has none."], "caution": "Some of these results are doubtful; see the notes after them.", "values": {"refractive_index_at_long_wavelengths": 1.92, "electronic_permittivity": 3.7, "refractive_index_at_589_nm": 2.04, "refractive_index_at_589_nm_by_polarisation": {"along b": 1.99, "at 6° from c": 1.99, "nearly perpendicular to the bc plane": 2.14}, "birefringence_at_long_wavelengths": 0.099, "birefringence_at_589_nm": 0.155, "abbe_number": 5.9, "onset_of_direct_absorption_at_1_per_μm_eV": 2.77, "onset_above_band_gap_eV": 0.0, "onset_of_direct_absorption_at_10_per_μm_eV": 2.91, "direct_absorption_at_589_nm_per_μm": 0, "efficiency_of_an_ideal_solar_cell_0.5_μm_thick_by_direct_absorption_percent": 7.5}, "structure": {"cell": {"a": 6.585, "b": 6.697, "c": 12.731, "beta": 108.81}, "sites": [["Eu", "4e", 0.0294, 0.106, 0.3624], ["Eu", "4e", 0.3539, 0.175, 0.156], ["Si", "4e", 0.2066, 0.5776, 0.3922], ["Si", "4e", 0.3989, 0.6719, 0.0865], ["O", "4e", 0.0009, 0.7225, 0.3346], ["O", "4e", 0.1578, 0.1069, 0.961], ["O", "4e", 0.2247, 0.0109, 0.5511], ["O", "4e", 0.2956, 0.5095, 0.293], ["O", "4e", 0.3027, 0.6751, 0.6571], ["O", "4e", 0.3705, 0.0853, 0.3417], ["O", "4e", 0.405, 0.7156, 0.4725]], "relaxed_in": "r²SCAN", "starting_structure": "a measured one from the Crystallography Open Database"}, "ground_state": {"method": "r²SCAN", "program": "dft", "energy_above_hull_meV_per_atom": 17, "magnetic_order": "ferromagnetic"}, "notes_on_the_results": {"notes": ["Every transition is moved up by 2.42 eV, which makes the least direct gap 2.77 eV, as in HSE06. That is also its band gap.", "The transition across r²SCAN's least direct gap, at the zone-boundary point k = (0.5, 0, 0), is forbidden or nearly so: its Kane energy 2|p|²/m is under 0.01 eV. No transition at that point up to 3.0 eV higher has a mean Kane energy of 1 eV.", "The polarisations' onsets lie close together: their spread, from where one reaches 1 per μm to where all do, is 0.02 eV.", "Up to 10 eV, the mean ε₂, smoothed by 0.1 eV, has a peak of 3.7 at 3.1 eV.", "Sunlight (AM1.5G) offers 3.3 mA/cm² above the band gap of 2.77 eV, of which a film 500 nm thick on a mirror, with no reflection at its front, absorbs 3.3. With only the radiative loss of a perfect absorber with that gap, a film's efficiency would be 7.5%. That is as uncertain as the absorption near the edge.", "The shift exceeds the gap that it corrects, so the strength of the absorption near the edge is uncertain. Where that absorption is strong, the index is uncertain too, even at long wavelengths. In a magnet one shift for all transitions is crude, and those within an ion's own shell, which colour many such crystals, are missing. r²SCAN misplaces the f levels of Eu, so the transitions from or to them are unreliable.", "The remaining notes are on the crystal's structure and ground state.", "Another structure of this formula, one from the Materials Project in space group Pnma, lies 9 meV per atom below the crystal.", "Its Eu has a moment of about 6 μB, which marks it as trivalent, or nearly so. The real trivalent ion has no moment in its ground state, since its orbital moment, which is left out here, cancels its spin. r²SCAN also puts its one empty majority-spin 4f level at or just above the Fermi level, which closes any real gap or makes it far too narrow."]}, "run_times": {"this_property": ["HSE06 single point with band energies (44 atoms, 18 k-points, bands at 6 k-points, spin-polarised): 3.9 min on 32 vCPUs (Intel Xeon).", "r²SCAN single point with independent-particle optics (44 atoms, 72 k-points, 36-point k-mesh for the optics, 408 bands, k·p interpolation between the k-points, spin-polarised): 3.6 min on 16 vCPUs (Intel Xeon).", "r²SCAN single point with independent-particle optics, with its SCF unconverged (44 atoms, 72 k-points, 1 k-point for the optics, 146 empty bands, spin-polarised): 14 min on 16 vCPUs (Intel Xeon).", "r²SCAN single point with independent-particle optics (44 atoms, 72 k-points, 1 k-point for the optics, 146 empty bands, spin-polarised): 11 min on 32 vCPUs (Intel Xeon).", "Together these used 13 vCPU-hours."]}}